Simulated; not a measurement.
{"material": "amorphous SiO₂/largely crystalline HfO₂ with an oxide layer of 50% Ta and 50% W, at 3.6×10¹⁴ cations/cm²", "family": "thinner and thicker dipole layers between amorphous silica and largely crystalline hafnia", "design": {"dopant": "W", "codopant": "Ta", "share": 50, "cations": 4}, "added_cations_1e14_per_cm2": {"Ta": 1.81, "W": 1.81}, "method": "Learned potentials made this structure. NEP89 quenched the two films, and PET-MAD relaxed them, and then, with every mass set to 25 u, melted the middle of the stack at 5000 K, held it at 3200 K for 4.5 ps, cooled it to 1400 K in 9 ps and then to 100 K, and relaxed it. r²SCAN at 500 eV (PAW, Γ point, dipole correction) then relaxed it for up to 12 steps, towards 0.12 eV/Å. Atoms tagged 0 stayed where the potentials put them, and those tagged 2 moved as one body. The undoped stacks' and crystalline oxides' values were calculated beforehand in the DFT code, with the same PAW files. A threshold shift is the vacuum step of a blank, which is the same stack with a layer of HfO₂, less this stack's. The blank's layer has as many cations as this one. What HSE06 adds to the blank is taken from a blank with eight. No cell was tested for whether bonds still join the silica to the hafnia.", "check_against_measurements": "At this dose the method failed its check. With La, Al and Y, mean shifts from the blank were 0.165 V off, where predicting no shift gives 0.166, though the three came out in the measured order. From the stack with no layer, which wasn't the check's zero, they were 0.05 V off. The measured values were interpolated or scaled from other doses, and the other elements and quantities are unchecked at this one. Measured with Ta alone, in other stacks: about +0.1 V from a cap of unknown dose (Sato et al., VLSI Symposium 2008). No measured shift was compared for W.", "limits": "There is no silicon channel, gate metal or fixed charge, and the layer was put at the interface by hand. The potentials have no explicit long-range electrostatics. PET-MAD's energies favour large dipoles more than r²SCAN's do, so it probably exaggerates differences between layers. The slab's free faces can set its gap. The melt's height is fixed by an assumed volume for each oxide, which the added thickness mostly repeats.", "note": "This is one small glass. Its step scatters from glass to glass by 0.6 to 1.2 V, depending on the layer, so only the mean of many is a prediction. A state's shares are as the DFT code divides it among the atoms, and another division would give other shares.", "zero_of_the_shifts": "The blank only adds HfO₂ to HfO₂, which should shift nothing, yet its vacuum step lies 0.21 ± 0.05 V from that of the stack with no layer, for an unknown cause. So the zero of these shifts is unsure by about that much, and those from the blank were mostly more negative than the measured ones. This layer's mean shift is negative from the blank and positive from the stack with no layer, so the calculation doesn't show which way it moves a threshold.", "threshold_shift_of_all_cells_V": {"mean": -0.165, "standard_error": 0.078, "cells": 126, "mean_from_the_stack_with_no_layer": 0.047}, "r2SCAN": {"vacuum_step_hafnia_less_silica_eV": -1.65, "slab_gap_eV": 2.918, "highest_filled_state_shares": {"O": 0.95, "Si": 0.0, "Hf": 0.04, "W": 0.0, "Ta": 0.0}, "lowest_empty_state_shares": {"O": 0.37, "Si": 0.0, "Hf": 0.04, "W": 0.53, "Ta": 0.06}, "threshold_shift_V": -0.142, "largest_force_left_eV_per_angstrom": 0.107, "dopants": {"Ta": {"effective_coordination_number": 4.94, "oxygen_bond_angstrom": 1.933, "share_of_its_oxygens_on_Si": 0.1, "share_of_its_oxygens_on_Hf": 0.6}, "W": {"effective_coordination_number": 4.35, "oxygen_bond_angstrom": 1.815, "share_of_its_oxygens_on_Si": 0.0, "share_of_its_oxygens_on_Hf": 0.67}}, "Si_O_Si_bridges": 46, "oxygens_on_one_Si": 4, "O_O_bonds": 0}, "structure_from_the_learned_potentials": {"cell_angstrom": [10.5, 10.5, 29.0], "elements": "O Si O O O O O O O O O O O Si Si Si O O Si Si O O O O Si Si O Si Si O Si O Si O O O O Si O Si Si O O O Si O O O O O Si O O O O O O O Si O Si O Si O O Si Si Si Si O O O O Hf O O O Hf O O O Hf O O Hf O O Hf Hf O O Hf O O O O Hf O O O O Hf Hf O Hf O Hf Hf O Hf O O O Hf O O Hf O O Hf O O O Hf Hf O Hf O O O O Hf Hf O O Hf O O O O O Hf O O W O O O O O O O W O O Ta Ta O O", "tags": "100110001110111100110010000011100110110001111101011010011110000111001100121121222111221122211111122121222221211212221121221121112212211221112221111111111111111", "positions_angstrom": [[7.558, 9.025, 12.327], [8.002, 7.991, 6.329], [7.133, 3.147, 7.7], [7.836, 6.602, 9.785], [1.349, 6.197, 11.134], [8.863, 3.274, 5.792], [6.727, 7.056, 5.942], [1.797, 2.548, 8.779], [9.787, 7.406, 12.396], [7.806, 4.963, 16.706], [4.088, 4.768, 13.043], [3.029, 1.208, 6.865], [10.088, 10.082, 12.328], [6.262, 10.023, 12.062], [9.575, 3.271, 13.159], [1.923, 7.785, 14.476], [7.755, 9.486, 5.667], [6.931, 1.698, 5.443], [4.61, 4.44, 11.51], [3.202, 9.681, 12.271], [6.109, 5.636, 8.075], [7.339, 0.576, 7.803], [0.583, 4.155, 9.981], [2.779, 5.827, 8.68], [5.842, 5.8, 6.488], [6.678, 1.872, 8.57], [9.803, 2.257, 8.248], [6.895, 0.259, 6.244], [4.673, 9.065, 9.784], [1.336, 6.454, 13.762], [0.377, 6.174, 12.48], [10.271, 7.116, 8.46], [10.006, 3.238, 6.929], [2.18, 0.47, 12.077], [5.497, 3.103, 11.72], [5.298, 10.439, 6.247], [5.62, 5.461, 10.758], [6.95, 2.381, 11.622], [10.113, 4.796, 7.375], [2.876, 5.554, 7.081], [8.895, 7.682, 9.118], [7.203, 2.081, 10.056], [8.242, 3.139, 12.206], [5.862, 9.935, 10.483], [9.145, 8.815, 11.872], [0.225, 2.151, 12.822], [8.03, 8.326, 7.913], [3.216, 4.298, 10.699], [1.516, 6.285, 6.496], [4.777, 9.866, 12.807], [0.578, 0.841, 11.958], [4.183, 9.732, 8.412], [6.805, 0.992, 12.418], [0.881, 2.665, 6.28], [4.234, 6.1, 6.357], [9.234, 8.771, 10.248], [2.341, 8.812, 13.301], [3.414, 8.979, 10.815], [1.961, 5.127, 10.047], [3.01, 3.944, 6.887], [10.464, 6.344, 7.036], [6.355, 4.455, 5.672], [4.367, 0.51, 7.45], [10.209, 4.729, 12.793], [0.201, 1.356, 10.462], [6.241, 6.327, 9.53], [2.219, 2.569, 7.199], [7.271, 3.165, 6.087], [0.368, 2.596, 9.465], [5.317, 7.64, 9.464], [9.401, 7.14, 6.03], [5.075, 1.674, 8.353], [7.493, 10.094, 19.351], [9.2, 10.116, 23.129], [0.444, 9.84, 19.252], [9.268, 7.482, 17.876], [5.699, 8.652, 21.736], [9.126, 6.164, 19.424], [2.199, 0.875, 21.549], [2.2, 3.4, 21.738], [7.45, 0.909, 23.505], [7.492, 8.695, 17.82], [4.722, 5.098, 18.3], [5.692, 7.433, 17.726], [7.448, 7.534, 22.026], [3.948, 6.16, 23.497], [9.183, 9.922, 17.178], [3.623, 3.439, 18.322], [2.2, 10.117, 23.13], [3.951, 8.968, 23.557], [9.198, 0.87, 21.546], [5.595, 0.697, 19.285], [7.575, 2.143, 19.741], [9.514, 1.92, 17.763], [2.23, 2.054, 17.608], [7.447, 7.506, 19.764], [8.133, 3.474, 18.232], [3.95, 0.91, 23.501], [2.2, 8.65, 21.738], [2.146, 4.421, 19.122], [5.7, 6.126, 21.544], [2.176, 6.284, 19.492], [3.949, 2.285, 22.03], [9.199, 3.395, 21.741], [5.7, 4.869, 23.126], [7.446, 3.72, 23.556], [3.948, 7.536, 22.027], [9.014, 1.274, 15.877], [7.448, 8.968, 23.552], [3.99, 6.609, 16.814], [3.916, 10.222, 19.443], [0.451, 3.717, 23.556], [7.321, 4.952, 19.426], [5.7, 10.118, 23.129], [9.201, 8.647, 21.738], [0.447, 6.158, 23.506], [9.317, 0.674, 19.36], [7.346, 2.258, 16.691], [9.203, 6.119, 21.545], [2.083, 0.599, 19.372], [2.194, 6.124, 21.547], [3.95, 3.719, 23.555], [9.75, 4.529, 18.642], [0.423, 8.648, 17.429], [0.449, 7.53, 22.031], [2.206, 7.241, 17.709], [5.8, 6.293, 19.468], [0.814, 8.355, 15.516], [0.45, 8.966, 23.557], [7.449, 6.161, 23.497], [3.911, 2.244, 19.917], [2.199, 4.868, 23.129], [7.448, 2.282, 22.031], [0.416, 7.117, 19.915], [3.956, 7.127, 19.957], [0.45, 2.282, 22.03], [5.699, 3.402, 21.735], [0.627, 0.797, 15.33], [5.322, 5.618, 15.389], [0.49, 1.818, 19.967], [5.702, 0.876, 21.548], [9.2, 4.867, 23.129], [0.447, 0.907, 23.501], [5.1, 2.012, 17.722], [7.136, 6.034, 15.452], [6.028, 10.187, 17.354], [7.769, 5.632, 13.923], [3.317, 7.452, 15.219], [3.235, 4.672, 16.375], [2.613, 2.631, 14.918], [5.303, 2.746, 14.959], [7.322, 0.394, 15.094], [2.245, 1.061, 16.045], [9.205, 2.872, 14.685], [3.911, 0.478, 15.559], [3.964, 3.965, 14.756], [5.885, 1.117, 16.049], [7.478, 7.758, 15.82], [1.968, 10.157, 17.298]]}, "structure_after_r2SCAN": {"cell_angstrom": [10.5, 10.5, 29.0], "elements": "O Si O O O O O O O O O O O Si Si Si O O Si Si O O O O Si Si O Si Si O Si O Si O O O O Si O Si Si O O O Si O O O O O Si O O O O O O O Si O Si O Si O O Si Si Si Si O O O O Hf O O O Hf O O O Hf O O Hf O O Hf Hf O O Hf O O O O Hf O O O O Hf Hf O Hf O Hf Hf O Hf O O O Hf O O Hf O O Hf O O O Hf Hf O Hf O O O O Hf Hf O O Hf O O O O O Hf O O W O O O O O O O W O O Ta Ta O O", "tags": "100110001110111100110010000011100110110001111101011010011110000111001100121121222111221122211111122121222221211212221121221121112212211221112221111111111111111", "positions_angstrom": [[7.63, 9.092, 12.307], [8.002, 7.991, 6.329], [7.133, 3.147, 7.7], [7.861, 6.6, 9.789], [1.466, 6.254, 11.143], [8.863, 3.274, 5.792], [6.727, 7.056, 5.942], [1.797, 2.548, 8.779], [9.877, 7.487, 12.335], [8.092, 5.331, 16.748], [4.226, 4.99, 13.031], [3.029, 1.208, 6.865], [10.169, 10.135, 12.296], [6.345, 10.101, 12.026], [9.695, 3.39, 13.122], [2.047, 7.94, 14.495], [7.755, 9.486, 5.667], [6.931, 1.698, 5.443], [4.673, 4.501, 11.524], [3.29, 9.797, 12.253], [6.109, 5.636, 8.075], [7.339, 0.576, 7.803], [0.63, 4.189, 9.991], [2.779, 5.827, 8.68], [5.842, 5.8, 6.488], [6.678, 1.872, 8.57], [9.803, 2.257, 8.248], [6.895, 0.259, 6.244], [4.731, 9.104, 9.78], [1.384, 6.636, 13.787], [0.483, 6.289, 12.473], [10.271, 7.116, 8.46], [10.006, 3.238, 6.929], [2.251, 0.567, 12.024], [5.574, 3.181, 11.794], [5.298, 10.439, 6.247], [5.668, 5.491, 10.738], [7.028, 2.464, 11.627], [10.113, 4.796, 7.375], [2.876, 5.554, 7.081], [8.895, 7.682, 9.118], [7.205, 2.15, 10.051], [8.329, 3.23, 12.207], [5.928, 9.993, 10.45], [9.214, 8.885, 11.832], [0.298, 2.216, 12.814], [8.03, 8.326, 7.913], [3.271, 4.314, 10.733], [1.516, 6.285, 6.496], [4.863, 9.986, 12.78], [0.64, 0.907, 11.94], [4.183, 9.732, 8.412], [6.915, 1.055, 12.394], [0.881, 2.665, 6.28], [4.234, 6.1, 6.357], [9.242, 8.812, 10.21], [2.451, 8.964, 13.321], [3.491, 9.036, 10.831], [2.017, 5.145, 10.066], [3.01, 3.944, 6.887], [10.464, 6.344, 7.036], [6.355, 4.455, 5.672], [4.367, 0.51, 7.45], [10.344, 4.829, 12.749], [0.198, 1.411, 10.465], [6.27, 6.352, 9.512], [2.219, 2.569, 7.199], [7.271, 3.165, 6.087], [0.369, 2.636, 9.459], [5.364, 7.676, 9.461], [9.401, 7.14, 6.03], [5.075, 1.674, 8.353], [7.835, 10.517, 19.39], [9.539, 10.542, 23.19], [0.757, 10.252, 19.309], [9.571, 7.864, 17.944], [6.039, 9.079, 21.797], [9.444, 6.56, 19.488], [2.539, 1.302, 21.61], [2.54, 3.827, 21.798], [7.789, 1.336, 23.566], [7.804, 9.095, 17.87], [4.973, 5.539, 18.391], [6.018, 7.81, 17.742], [7.788, 7.96, 22.087], [4.287, 6.586, 23.558], [9.511, 10.283, 17.21], [3.908, 3.846, 18.374], [2.539, 10.544, 23.192], [4.29, 9.394, 23.618], [9.537, 1.296, 21.607], [5.915, 1.132, 19.349], [7.907, 2.575, 19.817], [9.832, 2.311, 17.822], [2.558, 2.409, 17.677], [7.767, 7.928, 19.825], [8.453, 3.877, 18.275], [4.289, 1.336, 23.562], [2.539, 9.077, 21.799], [2.451, 4.82, 19.207], [6.04, 6.553, 21.605], [2.528, 6.688, 19.554], [4.289, 2.711, 22.091], [9.539, 3.822, 21.802], [6.039, 5.296, 23.187], [7.786, 4.146, 23.617], [4.287, 7.963, 22.088], [9.308, 1.602, 15.957], [7.788, 9.394, 23.613], [4.29, 6.962, 16.831], [4.243, 10.656, 19.519], [0.79, 4.143, 23.617], [7.63, 5.371, 19.448], [6.04, 10.545, 23.19], [9.54, 9.073, 21.799], [0.786, 6.584, 23.567], [9.649, 1.093, 19.434], [7.656, 2.602, 16.77], [9.542, 6.546, 21.606], [2.402, 1.0, 19.439], [2.533, 6.551, 21.608], [4.29, 4.146, 23.616], [10.063, 4.941, 18.676], [0.737, 8.997, 17.504], [0.788, 7.957, 22.092], [2.556, 7.63, 17.761], [6.115, 6.725, 19.515], [1.047, 8.585, 15.598], [0.79, 9.393, 23.618], [7.788, 6.587, 23.558], [4.259, 2.682, 19.982], [2.538, 5.295, 23.19], [7.788, 2.709, 22.092], [0.76, 7.524, 19.947], [4.291, 7.575, 20.03], [0.789, 2.708, 22.091], [6.039, 3.828, 21.796], [0.942, 1.135, 15.385], [5.626, 6.008, 15.38], [0.83, 2.23, 20.028], [6.042, 1.302, 21.61], [9.539, 5.294, 23.19], [0.787, 1.334, 23.562], [5.408, 2.43, 17.779], [7.44, 6.42, 15.494], [6.315, 10.581, 17.447], [8.117, 6.009, 13.989], [3.456, 7.544, 15.181], [3.573, 5.001, 16.453], [2.906, 2.98, 15.005], [5.594, 3.106, 15.008], [7.603, 0.743, 15.172], [2.552, 1.404, 16.11], [9.402, 3.124, 14.685], [4.219, 0.825, 15.616], [4.248, 4.31, 14.801], [6.18, 1.494, 16.119], [7.807, 8.139, 15.867], [2.288, 10.503, 17.354]]}, "run_times": ["melt and quench of 2 cells with the learned potential PET-MAD, 64 runs (159 atoms): 2,509 to 5,052 s each on 4 vCPUs (AMD EPYC, Intel Xeon).", "r²SCAN relaxation, 128 runs (159 atoms): 104 to 680 s each on 16 vCPUs (AMD EPYC, Intel Xeon).", "HSE06 single point, 4 runs (159 atoms): 399 to 726 s each on 16 vCPUs (AMD EPYC)."]}